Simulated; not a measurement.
{"formula": "V2IrB2", "space_group": "Pnnm", "property": "dilute substitutional solute", "of": {"solute": "Al"}, "method": {"name": "r²SCAN supercell, relaxed in a fixed cell and corrected for its strain", "program": "dft", "known_error": "In pure non-magnetic metals, plain r²SCAN missed 22 measured heats of solution by 0.13 eV on average and up to 0.5, 32 changes of volume by 0.6 Å³ and up to 3.8, with transition metals' the worst, and 18 bindings with a vacancy by 0.07 eV and up to 0.2, and all three heats at saturation were 0.3 to 0.7 eV too high; no compound was checked."}, "notes": ["One atom of Al took the place of one of Ir or V or B in a supercell of 80 atoms that repeats every 9.4 Å, and the atoms were relaxed in the fixed cell. Each of five unlike sites was calculated.", "An element's sites are numbered in the order in which the structure lists them.", "The values leave out spin–orbit coupling."], "caution": "Some of these results are doubtful; see the notes after them.", "values": {"replaces": "Ir", "heat_of_solution_from_its_element_eV": -0.22, "chemical_potential_of_the_replaced_atom_for_that_heat_from_its_element_eV": -0.35, "heat_of_solution_at_saturation_eV": 1.5, "change_of_volume_Å3_per_solute_atom": -0.9}, "structure": {"cell": {"a": 7.134, "b": 9.226, "c": 3.074}, "sites": [["V", "4g", 0.0737, 0.1397, 0], ["V", "4g", 0.3153, 0.8677, 0], ["Ir", "4g", 0.1274, 0.6043, 0], ["B", "4g", 0.3755, 0.2678, 0], ["B", "4g", 0.3854, 0.4604, 0]], "relaxed_in": "r²SCAN", "starting_structure": "a calculated one from the Materials Project"}, "ground_state": {"method": "r²SCAN", "program": "dft", "energy_above_hull_meV_per_atom": 50, "magnetic_order": "none"}, "notes_on_the_results": {"notes": ["Its heat of solution on Ir is −0.22 eV, counted from fcc Al (space group Fm-3m), so dissolving it gives off heat. By these energies the host lies above a mixture of other phases, and so can't grow in equilibrium. The conditions that those would set stand in for its growth, with a chemical potential, counted from the element at 0 K, of −0.35 eV for Ir. The heat would be −0.09 eV on V2, 0.30 eV on V1, 1.48 eV on B1 and 2.45 eV on B2. At saturation the heat on Ir is 1.50 eV, with chemical potentials, counted from the elements at 0 K, of −1.72 eV for Al and −0.35 eV for Ir, in equilibrium with solid VIr₃ from the Materials Project, solid V₃B₄ from our own calculations, solid VB from the Materials Project and solid IrAl from the Materials Project. That heat depends on how stable solid V₃B₄ really is, for which only a predicted structure was used. The higher the heat at saturation, the less dissolves. The host lies 50 meV per atom above its competing phases of other formulas, and is taken as level with them for the chemical potentials, which is a convention: setting them by the host and some of those phases could move a heat by many times that much.", "With the Al on Ir, relaxing moves the nearest atoms: 3 B by 0.02 Å outwards on average. The Al ends 0.06 Å off the site, and as nearest neighbours has 3 B at 2.21 to 2.26 Å and 1 Ir at 2.56 Å. By the cell's stress and the host's bulk modulus, each atom of Al would shrink the crystal by 0.9 Å³, or 9% of a mean atom's volume. The solute is set against the supercell relaxed without it, which lies 0.06 eV under the undistorted crystal. This state has no moments, and no run started with one on the solute.", "On V2 the Al would change the volume by +1.1 Å³, and has 5 B at 2.31 to 2.57 Å, 4 Ir at 2.63 Å and 2 V at 2.76 Å. On V1 it would change the volume by +0.8 Å³, and has 7 B at 2.30 to 2.43 Å, 3 Ir at 2.57 to 2.66 Å and 2 V at 2.74 Å. On B1 it would change the volume by +10.0 Å³, and has 1 B at 2.10 Å, 2 Ir at 2.30 Å and 6 V at 2.41 to 2.50 Å. On B2 it would change the volume by +10.1 Å³, and has 2 B at 2.05 to 2.08 Å, 1 Ir at 2.31 Å and 6 V at 2.37 to 2.41 Å.", "No site between the atoms was calculated. Each cell was relaxed again after the Al had been pushed 0.3 Å off its place, so that no symmetry could hold it. That lowered the cell's energy by 0.07 eV for the lone Al on Ir, and the results above are for that form. A lower form may still have been missed. Zero-point motion and the entropy of vibrations are left out."]}, "run_times": {"this_property": ["Choice of a supercell: 3 s on 16 vCPUs (AMD EPYC).", "r²SCAN single point, 21 runs: from 18 s (20 atoms, 768 k-points) to 7.3 min (80 atoms, 192 k-points) on 16 vCPUs, summing to 65 min.", "r²SCAN relaxation in a fixed cell, 16 runs (80 atoms, 3×3×3 k-mesh): from 70 s (5 steps) to 4.3 min (6 steps) on 16 vCPUs (Intel Xeon), summing to 34 min.", "Together these used 26 vCPU-hours.", "Its runs, timed or not, include those on the perfect crystal, but not any shared ones behind its elements' energies and its competing phases."]}}